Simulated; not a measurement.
{"formula": "MgO2", "space_group": "Pa-3", "property": "barrier to an ion's migration", "of": {"ion": "Mg", "charge": 2, "mechanism": "vacancy", "path": "the easiest"}, "method": {"name": "HSE06 in a supercell, on paths from nudged elastic bands in the learned potential PET-MAD", "program": "The DFT code, with UPET 0.3.1 and ASE 3.30 for the paths", "known_error": "In our tests on 21 barriers of charged defects in insulators, nearly all of them vacancies, HSE06 missed the measured one by 0.16 eV on average and was too low in 17, where r²SCAN missed by 0.13 eV."}, "notes": ["The barrier is the least energy, above the lowest form of one isolated vacancy, at which the hops that were found join into an endless path. The energy to make the vacancy, its binding to other defects, and zero-point motion are left out.", "The supercell has 48 atoms and repeats every 8.4 Å, with the crystal's lattice held. The vacancy is made by removing Mg²⁺, against a uniform background charge, so no polaron goes with it. The lattice is r²SCAN's, and HSE06's own could give another barrier. The potential has no notion of charge, so its own energies may be those of another charge.", "The potential's own figures and the size corrections come from structures that the learned potential PET-MAD relaxed and DFT didn't. The potential was trained on r²SCAN, and has no notion of charge.", "Each energy has its own size correction, for the strain between the defect and its periodic copies, which the potential finds in a cell of 192 atoms. By a sum over point charges, the charge's interaction with its copies makes the barrier too high by about 1.4 eV divided by the static permittivity, which wasn't calculated.", "HSE06 samples the supercell's whole zone with one special k-point.", "Fixed settings of the search for hops, unless a run says otherwise: BFGS relaxes the defect's forms to 0.015 eV/Å or for 150 steps, whichever comes first. Each hop is first relaxed halfway along, in up to 5 of the roomiest ways past the atoms in between. Only hops that may bear on a barrier, and a few more, get a band, by one of those ways. Another way gets one only if its middle lies below that band's top, so a lower way can be missed. A band starts with 5 to 9 images between its ends, and has springs of 1 eV/Å² and the improved tangent. FIRE moves it to 0.3 eV/Å or for 25 steps, and then, with its top image climbing and looser limits for the others, to 0.04 eV/Å or for 80 steps. A band that passes a resting place is split there. A top image that hasn't settled is then moved on its own, by BFGS. A hop is given up if its ends relax to other places, if over 0.12 eV/Å is left on its top image, or if an atom jumps over 2.2 Å between images. In a larger cell BFGS relaxes each form and saddle to 0.01 eV/Å or for 110 steps, with a saddle kept from moving along its unstable mode, or along its band if none is found. It counts as lost there if its fastest atom's distance to one of its 4 nearest neighbours changes by over 0.3 Å. Any band still running 120 minutes into the search is stopped, and so is any relaxation at 180 minutes.", "Fixed settings of the denser bands in PET-MAD: up to 12 hops that still have no saddle, and may decide the easiest path or the barrier that was asked for, get such bands from two starts, and keep the lower. Those have 7 to 35 images between their ends, whatever number the run has set, and springs of 5 eV/Å². FIRE moves them whole for up to 250 steps, and only then do their top images climb, by BFGS. They are given up 220 minutes into the search, and in this potential the search's other two limits on time are 180 minutes longer than usual.", "Fixed settings of DFT's correction of a hop: it takes up to 10 quasi-Newton steps, which start from the potential's force constants and move no atom over 0.2 Å. They end once the next is predicted to change the energy by under 0.02 eV, or 0.06 after the last that is allowed, and that change is added. A saddle whose first forces reach 0.15 eV/Å (rms) is also tested by a step off it, if any step is left. HSE06 takes its own such steps after the semilocal functional's, from that one's geometry and force constants wherever it has settled the cell.", "The remaining notes are on the crystal's structure and ground state.", "The gap in r²SCAN is typically 20 to 30% too narrow, by our tests."], "structure": {"cell": {"a": 4.834}, "sites": [["Mg", "4a", 0, 0, 0], ["O", "8c", 0.4112, 0.4112, 0.4112]], "relaxed_in": "r²SCAN", "starting_structure": "a calculated one from the Materials Project"}, "values": {"barrier_eV": 1.84, "path_crosses_the_crystal": "in all three directions", "hops_calculated_in_DFT": [{"between": "two Mg sites", "length_Å": 3.42, "direction": "along ⟨110⟩", "saddle_above_the_lowest_form_eV": 1.84}], "neighbours_of_the_moving_ion": {"at_the_limiting_saddle": "4 O at 1.83 to 1.96 Å", "nearest_other_atom_there": "O at 2.50 Å", "nearest_O_there_had_they_not_moved": "1.47 to 1.87 Å", "nearest_O_when_it_is_on_its_lattice_site": "6 at 2.08 Å"}, "size_correction_in_the_barrier_eV": -0.14, "by_the_learned_potential_alone": {"barrier_eV": 1.75, "energies_along_the_limiting_hop_without_size_correction_eV": [0.0, 0.41, 1.19, 1.71, 1.89, 1.73, 1.19, 0.36, 0.0], "limiting_hop_bows_by_Å": 0.4}}, "ground_state": {"method": "r²SCAN", "program": "dft", "energy_above_hull_meV_per_atom": 121, "magnetic_order": "none"}, "notes_on_the_results": {"notes": ["For comparison, r²SCAN by the DFT code puts the limiting saddle 1.89 eV above the same form of the vacancy, with the same correction for the cell's size, where HSE06 has 1.85.", "On the vacancy as r²SCAN had relaxed it, HSE06 found forces of 0.64 eV/Å (rms), and took 1 step, which moved atoms by up to 0.02 Å. On the saddle as r²SCAN had relaxed it, HSE06 found forces of 0.66 eV/Å (rms), and took 1 step, which moved atoms by up to 0.14 Å.", "In the supercell the potential has 1.89 eV for the saddle that limits its own easiest path, and on the same structures, with no atom moved, a second potential, PET-OMat, has 2.02 eV.", "The search follows a limited number of forms and hops, and can miss a lower path. Of 2 candidate hops, 1 was followed to a saddle. The search dropped 1 of the 2 beforehand, for lying over about 5 eV halfway or for sliding to another resting place."]}, "run_times": {"this_property": ["HSE06 single point, 6 runs: from 8 s (12 atoms, 32 k-points) to 21 s (47 atoms, 1 k-point, charged cell) on 16 vCPUs (AMD EPYC), summing to 96 s.", "r²SCAN single point, 8 runs: from 4 s (12 atoms, 32 k-points) to 9 s (47 atoms, 1 k-point, charged cell) on 4 vCPUs (AMD EPYC), summing to 62 s.", "The learned potential PET-MAD, relaxations and nudged elastic bands for a vacancy's hops, then single points of the smaller cell in PET-OMat (47 atoms, at least 1 path, minima and saddles relaxed again with 191 atoms): 2.1 min on 16 vCPUs (AMD EPYC).", "The learned potential PET-MAD, finite-difference Hessian to precondition DFT's steps, 2 runs (47 atoms): 42 to 45 s each on 4 vCPUs (AMD EPYC).", "Together these used 70 vCPU-minutes."]}}